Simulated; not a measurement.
{"formula": "C16H15BrN2OS2", "space_group": "P-1", "property": "relaxed structure and formation energy", "method": {"name": "r²SCAN+rVV10", "program": "dft", "known_error": "On molecular and organic crystals with hydrogen in our tests, none with a Hubbard U, it put 14 formation energies 0.1 eV per atom below their measured enthalpies, and made volumes 5% too small, on average. Its competing phases and elements may have used any of our builds. Put on one zero, their energies agreed within 0.13 meV per atom in nine of ten, but about one magnetic run in fifty ended in another state."}, "notes": ["The hull is built from a list of measured and predicted phases of these elements, in the same method. Most of those were relaxed by a learned potential and then loosely by DFT, which in a few left the potential's cell as it was.", "The formation energy leaves out zero-point energy, which matters with so much hydrogen, and in our tests those of compounds rich in N–H bonds lay 0.06 to 0.19 eV per atom below their measured enthalpies.", "The cohesive energy is relative to free atoms, and not to free molecules.", "An organic compound can lie far above the hull and still keep, since its bonds change only over high barriers.", "The groups are judged by their atoms' distances, and leave out bonds to metals.", "A label such as C1 counts that element's sites, in the structure's order.", "The formation energy is relative to graphite, H₂ molecules, O₂ molecules, N₂ molecules, orthorhombic S₈ and solid Br₂.", "Our list of phases has no other structure of this formula, so none was compared.", "In a crystal of molecules, the gap in r²SCAN+rVV10 was typically 35 to 45% narrower than by G₀W₀ in our tests."], "structure": {"cell": {"a": 6.129, "b": 11.605, "c": 11.835, "alpha": 109.92, "beta": 93.42, "gamma": 98.73}, "sites": [["C", "2i", 0.0123, 0.0733, 0.2116], ["C", "2i", -0.0064, 0.7095, 0.6858], ["C", "2i", 0.1081, 0.1985, 0.2397], ["C", "2i", 0.098, 0.581, 0.229], ["C", "2i", 0.1178, 0.3952, 0.045], ["C", "2i", 0.1263, 0.8335, 0.3519], ["C", "2i", 0.1789, 0.9578, 0.7397], ["C", "2i", 0.1874, 0.7411, 0.6404], ["C", "2i", 0.2185, 0.4818, 0.1567], ["C", "2i", 0.2294, 0.3054, 0.9754], ["C", "2i", 0.2693, 0.0034, 0.072], ["C", "2i", 0.2837, 0.8661, 0.6653], ["C", "2i", 0.4316, 0.4746, 0.1995], ["C", "2i", 0.4424, 0.2998, 0.0179], ["C", "2i", 0.4583, 0.6167, 0.8691], ["C", "2i", 0.4873, 0.902, 0.6191], ["H", "2i", 0.0491, 0.6013, 0.9881], ["H", "2i", 0.0623, 0.4238, 0.8191], ["H", "2i", 0.0801, 0.3875, 0.3367], ["H", "2i", 0.0707, 0.5759, 0.3177], ["H", "2i", 0.1489, 0.2402, 0.8883], ["H", "2i", 0.1652, 0.0222, 0.4508], ["H", "2i", 0.2581, 0.226, 0.2042], ["H", "2i", 0.2277, 0.0642, 0.0241], ["H", "2i", 0.2503, 0.055, 0.7598], ["H", "2i", 0.2868, 0.9139, 0.0067], ["H", "2i", 0.2941, 0.6225, 0.8342], ["H", "2i", 0.4244, 0.0465, 0.1323], ["H", "2i", 0.4391, 0.1709, 0.4429], ["H", "2i", 0.4691, 0.769, 0.0373], ["H", "2i", 0.5128, 0.5414, 0.286], ["O", "2i", 0.0928, 0.9761, 0.1373], ["N", "2i", 0.2313, 0.9534, 0.3893], ["N", "2i", 0.4225, 0.982, 0.3463], ["S", "2i", 0.1175, 0.2065, 0.6041], ["S", "2i", 0.2728, 0.7311, 0.2547], ["Br", "2i", 0.3206, 0.6086, 0.5435]], "relaxed_in": "r²SCAN+rVV10", "before_relaxation": {"source": "a measured one from the Crystallography Open Database", "space_group": "P-1", "cell": {"a": 6.26, "b": 11.889, "c": 12.235, "alpha": 111.93, "beta": 91.72, "gamma": 99.77}, "sites": [["C", "2i", 0.0045, 0.0774, 0.2157], ["C", "2i", 0.0116, 0.7108, 0.6861], ["C", "2i", 0.0907, 0.2001, 0.2414], ["C", "2i", 0.1101, 0.5842, 0.233], ["C", "2i", 0.1318, 0.4011, 0.0491], ["C", "2i", 0.1337, 0.8346, 0.3536], ["C", "2i", 0.1811, 0.9548, 0.7357], ["C", "2i", 0.1988, 0.7431, 0.6396], ["C", "2i", 0.2264, 0.4854, 0.159], ["C", "2i", 0.2394, 0.3114, 0.9795], ["C", "2i", 0.2653, 0.0062, 0.0798], ["C", "2i", 0.2875, 0.866, 0.6635], ["C", "2i", 0.4294, 0.4764, 0.1994], ["C", "2i", 0.4401, 0.3045, 0.0203], ["C", "2i", 0.4647, 0.6145, 0.869], ["C", "2i", 0.4884, 0.9042, 0.6173], ["H", "2i", 0.0059, 0.5953, 0.9786], ["H", "2i", 0.0306, 0.4241, 0.8078], ["H", "2i", 0.0459, 0.3722, 0.3318], ["H", "2i", 0.0868, 0.5767, 0.3082], ["H", "2i", 0.175, 0.2559, 0.9052], ["H", "2i", 0.1803, 0.0095, 0.442], ["H", "2i", 0.2169, 0.2222, 0.21], ["H", "2i", 0.226, 0.0536, 0.0364], ["H", "2i", 0.2356, 0.0378, 0.7518], ["H", "2i", 0.2973, 0.93, 0.0256], ["H", "2i", 0.3299, 0.621, 0.8404], ["H", "2i", 0.3916, 0.0525, 0.1345], ["H", "2i", 0.4475, 0.1547, 0.4377], ["H", "2i", 0.4869, 0.7552, 0.0269], ["H", "2i", 0.4952, 0.5323, 0.2733], ["O", "2i", 0.0891, 0.9804, 0.1431], ["N", "2i", 0.2346, 0.9525, 0.391], ["N", "2i", 0.4258, 0.9822, 0.3473], ["S", "2i", 0.1046, 0.2061, 0.6022], ["S", "2i", 0.2781, 0.7327, 0.2571], ["Br", "2i", 0.3344, 0.6136, 0.544]]}}, "values": {"formation_energy_eV_per_atom": -0.021, "energy_above_hull_meV_per_atom": 266, "cohesive_energy_eV_per_atom": 4.84, "band_gap_eV": 2.18, "gap_is_direct": false, "least_direct_gap_eV": 2.28, "density_g_per_cm3": 1.69, "volume_Å3_per_atom": 10.5, "magnetic_order": "none", "covalent_groups_of_non_metals_per_formula_unit": {"C16H15BrN2OS2": 1}, "dimensions_of_bonding": 0, "is_polar": false, "nearest_neighbours_Å": {"H–N": 1.03, "C–H": 1.08, "C–N": 1.29, "C–O": 1.35, "C–C": 1.38, "C–S": 1.66, "C–Br": 1.91}, "neighbours": {"C1": "1 O at 1.35 Å and 2 C at 1.39 and 1.40 Å", "C2, C3, C5, C7, C10, C13, C14 and C15": "1 H at 1.08 to 1.09 Å and 2 C at 1.38 to 1.40 Å (C–C–C 119 to 121°)", "C4": "2 H at 1.09 Å (108° apart), 1 C at 1.50 Å and 1 S at 1.82 Å (C–C–S 107°)", "C6": "1 N at 1.35 Å and 2 S at 1.66 and 1.75 Å", "C8": "2 C at 1.38 and 1.40 Å (121° apart) and 1 Br at 1.91 Å", "C9 and C12": "3 C at 1.40 to 1.50 Å", "C11": "3 H at 1.09 Å and 1 O at 1.42 Å", "C16": "1 H at 1.09 Å, 1 N at 1.29 Å and 1 C at 1.45 Å (N–C–C 119°)", "H1, H2, H3, H4, H5, H7, H8, H9, H10, H11, H12, H13, H14 and H15": "1 C at 1.08 to 1.09 Å", "H6": "1 N at 1.03 Å, facing 1 S at 2.36 Å (N–H···S 164°)", "O": "2 C at 1.35 and 1.42 Å (118° apart)", "N1": "1 H at 1.03 Å, 1 N at 1.35 Å and 1 C at 1.35 Å (N–N–C 119°)", "N2": "1 C at 1.29 Å and 1 N at 1.35 Å (C–N–N 117°)", "S1": "1 C at 1.66 Å", "S2": "2 C at 1.75 and 1.82 Å (102° apart)", "Br": "1 C at 1.91 Å"}, "lowest_mixture_of_other_formulas": [{"formula": "C", "share_of_atoms": 0.399}, {"formula": "CH4", "space_group": "I-43m", "share_of_atoms": 0.169, "formation_energy_eV_per_atom": -0.258, "structure_is_from": "the Materials Project"}, {"formula": "NH4Br", "space_group": "P-43m", "share_of_atoms": 0.162, "formation_energy_eV_per_atom": -0.6, "structure_is_from": "the Materials Project"}, {"formula": "(NH4)2S5", "space_group": "P2_1/c", "share_of_atoms": 0.152, "formation_energy_eV_per_atom": -0.3, "structure_is_from": "the Materials Project"}, {"formula": "H2O", "space_group": "R-3", "share_of_atoms": 0.081, "formation_energy_eV_per_atom": -1.067, "structure_is_from": "the Materials Project"}, {"formula": "(NH4)2S", "space_group": "Fm-3m", "share_of_atoms": 0.037, "formation_energy_eV_per_atom": -0.377, "structure_is_from": "OQMD"}], "energy_above_that_mixture_meV_per_atom": 266}, "measured": ["Measured at 294 K: a = 6.260 Å, b = 11.889 Å, c = 12.235 Å, α = 111.93°, β = 91.72° and γ = 99.77° (Fan et al., Acta Crystallographica E, 2011; COD 2232518). The relaxed volume is 6.2% smaller. In the measured cell, the relaxed fractional coordinates put every atom but H within 0.12 Å of its measured place, and every H within 0.28 Å. A measured place of H is often rough, above all where it was found with X-rays, which hardly see H and put it too near the atom that it is bonded to."], "notes_on_the_results": {"notes": ["DFT reaches this structure both by itself and after a learned potential has taken the relaxation's first steps. No distortion of lower symmetry was looked for, except any that an order of spins or orbitals brings, so the crystal may be unstable against one.", "Its volume ends 6% smaller than in the measured structure from which it began. The calculation leaves out thermal and zero-point expansion.", "The strongest bonds, judged by their lengths, form separate C₁₆H₁₅ON₂S₂Br groups, and the shortest contact between those is H–H at 2.27 Å. Between atoms other than H it is O–N at 3.07 Å.", "No moments survive from a start with parallel spins.", "The band gap is indirect, from Γ to the zone-boundary point k = (0.5, −0.5, 0.5). The least direct gap lies at the zone-boundary point k = (0.5, −0.5, 0.5). Here k is in the reciprocal axes of the conventional cell."]}, "run_times": {"relaxation_and_ground_state": ["The learned potential PET-MAD, first guess at the structure, which DFT may not use (74 atoms): 63 s on 4 vCPUs (AMD EPYC).", "r²SCAN+rVV10 single point, 2 runs (74 atoms, 12 k-points, spin-polarised): 22 to 36 s each on 16 vCPUs (Intel Xeon).", "r²SCAN+rVV10 relaxation, 4 runs (74 atoms): from 33 s (16 k-points, 2 steps) to 2.2 min (12 k-points, 14 steps) on 16 vCPUs, summing to 4.1 min.", "r²SCAN+rVV10 single point with band energies, 2 runs (74 atoms, 16 k-points): 51 s (bands at 38 k-points) and 2.5 min (bands at 66 k-points) on 16 vCPUs (Intel Xeon).", "Together these used 2.3 vCPU-hours."]}}